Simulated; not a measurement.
{"formula": "Ag2HgGeSe3S", "space_group": "Cm", "property": "electric field gradients and quadrupole couplings", "method": {"name": "r²SCAN+rVV10", "program": "dft", "known_error": "These runs use's own PAW data, which differ from the ground state's."}, "notes": ["The gradients are for atoms at rest. Vzz is the tensor's principal value of largest size. A coupling is the size of eQVzz/h, for the isotope's tabulated quadrupole moment Q (Stone, IAEA, INDC(NDS)-0833, 2021). A site's number counts its element's sites in the structure's order.", "Spin–orbit coupling is left out, which can move the gradients at and beside Hg. In our tests it moved some heavy elements' by next to nothing, and Bi's in Bi₂Se₃ by over half.", "We haven't compared a gradient at Hg with measurement, so the known error doesn't cover it.", "The remaining notes are on the crystal's structure and ground state.", "The ground state's two gaps alone don't show whether spin–orbit coupling has inverted the bands.", "r²SCAN+rVV10 puts Cu's and Ag's filled d levels too high, so such a compound's gap is typically 0.6 to 1.1 eV too narrow, and can close."], "caution": "Some of these results are doubtful; see the notes after them.", "structure": {"cell": {"a": 8.22, "b": 8.215, "c": 7.163, "beta": 124.36}, "sites": [["Ag", "4b", 0, 0.2247, 0], ["Hg", "2a", 0.5639, 0, 0.4905], ["Ge", "2a", 1.0341, 0, 0.4805], ["Se", "2a", 0.6824, 0, 0.2178], ["Se", "4b", 0.1245, 0.2282, 0.7252], ["S", "2a", 0.1595, 0, 0.276]], "relaxed_in": "r²SCAN+rVV10", "starting_structure": "a calculated one from the Open Quantum Materials Database"}, "values": {"sites": {"Ag": {"Vzz_1e21_V_per_m2": -7.38, "asymmetry": 0.52}, "Hg": {"Vzz_1e21_V_per_m2": 26.8, "asymmetry": 0.14, "Vzz_axis": "at 88° to its shortest bond (to Se)", "isotope": "201Hg", "quadrupole_coupling_size_MHz": 251, "highest_NQR_line_MHz": 126}, "Ge": {"Vzz_1e21_V_per_m2": -2.53, "asymmetry": 0.39, "isotope": "73Ge", "quadrupole_coupling_size_MHz": 12.0, "highest_NQR_line_MHz": 1.97}, "Se1": {"Vzz_1e21_V_per_m2": -26.0, "asymmetry": 0.94}, "Se2": {"Vzz_1e21_V_per_m2": 27.0, "asymmetry": 0.84}, "S": {"Vzz_1e21_V_per_m2": 13.0, "asymmetry": 0.33, "isotope": "33S", "quadrupole_coupling_size_MHz": 21.9, "highest_NQR_line_MHz": 11.1}}}, "ground_state": {"method": "r²SCAN+rVV10", "program": "dft", "energy_above_hull_meV_per_atom": 23, "magnetic_order": "none"}, "notes_on_the_results": {"notes": ["Where the asymmetry is near 1, Vzz's sign and axis say little.", "The remaining notes are on the crystal's structure and ground state.", "The crystal's relaxation moved far from the starting structure."]}, "run_times": {"this_property": ["r²SCAN+rVV10 single point with electric field gradients (8 atoms, 200 k-points): 36 s on 4 vCPUs (Intel Xeon)."]}}